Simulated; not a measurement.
{"formula": "Ba2Pt3AuBi4", "space_group": "P-4m2", "property": "optical response and colour of a metal", "method": {"name": "r²SCAN+rVV10", "program": "dft", "known_error": "In our tests on 21 metals, its reflectance near 633 nm missed the measured one by 4 percentage points in the median, but by 19 to 28 in copper, TiN and AuAl₂, and in an earlier test by 38 in VN."}, "notes": ["The spectrum is that of independent particles, without local fields or spin–orbit coupling. The free electrons' damping isn't calculated, but taken as 0.1 eV. The transitions between bands are smeared by 0.1 eV, and their lifetimes, which would smooth peaks and dips, are left out.", "A reflectance is a flat surface's at normal incidence, and the colour is that of its mirror reflection in daylight. They and ε are means over polarisations. The film is free-standing and has that mean ε, and the sunlight is AM1.5G. The sphere is far smaller than the wavelength, and a value for a range is a mean over photon energy.", "The lowest plasmon is taken as the first energy at which ε₁ rises through zero with an ε₂ under 2, or under 5 if that zero is sharp. The strongest peak of energy loss can lie far higher. Over 8 eV ε₁ often grazes zero, so the plasmon can be many eV wide, and another zero could have counted. Its energy hasn't been tested against measurement."], "structure": {"cell": {"a": 4.944, "c": 10.852}, "sites": [["Ba", "2g", 0, 0.5, 0.2399], ["Pt", "1a", 0, 0, 0], ["Pt", "2g", 0, 0.5, 0.6196], ["Au", "1b", 0.5, 0.5, 0], ["Bi", "1c", 0.5, 0.5, 0.5], ["Bi", "1d", 0, 0, 0.5], ["Bi", "2g", 0, 0.5, 0.871]], "relaxed_in": "r²SCAN+rVV10", "starting_structure": "a calculated one from the Alexandria database"}, "values": {"unscreened_plasma_energy_of_free_electrons_eV": 3.87, "least_unscreened_plasma_energy_over_polarisations_eV": 2.39, "polarisation_of_plasmon_and_onset": "across c", "lowest_plasmon_eV": 11.07, "interband_onset_eV": null, "reflectance_percent": {"450 nm": 43, "550 nm": 48, "633 nm": 51, "650 nm": 52}, "permittivity_at_633_nm": {"ε1": -2.2, "ε2": 14}, "interband_ε2": {"0.5 eV": 56, "0.75 eV": 38, "1 eV": 23, "1.25 eV": 23, "1.5 eV": 20, "2 eV": 14, "3 eV": 9.8, "5 eV": 8.6}, "plasmonic_quality_−ε1/ε2_at_633_nm": 0.15, "colour_CIELAB": {"L*": 75, "a*": 1, "b*": 5, "C*": 5}, "sunlight_absorbed_by_an_opaque_piece_percent": 44, "daylight_through_a_10_nm_film_percent": 34, "width_of_hyperbolic_range_eV": 0.0, "absorption_of_a_small_sphere_in_water_um2_per_um3": {"400 to 700 nm": 21, "700 to 1350 nm": 6.8}, "mean_interband_ε2_from_800_to_2500_nm": 30}, "ground_state": {"method": "r²SCAN+rVV10", "program": "dft", "energy_above_hull_meV_per_atom": 18, "magnetic_order": "none"}, "notes_on_the_results": {"notes": ["The free electrons' plasma energy is 3.87 eV (4.4 across c and 2.4 along c). The plasmon is given for light polarised across c, where the crystal conducts best. That polarisation's ε₁ first rises through zero at 3.21 eV, but with an ε₂ of 8.2 that is too damped to count as a plasmon. The lowest zero that is sharp, or has little loss, is the plasmon at 11.07 eV.", "For light polarised across c, the ε₂ of the transitions between bands is already over 1 at 0.3 eV, the lowest energy that is looked at, so no onset is given. A clear window, in which it stays under 1 just above the plasmon, is looked for only where the plasmon lies under 5 eV.", "At 633 nm, depending on the polarisation, it reflects 53% across c and 47% along c, a contrast of 6 points.", "The absorption of a small sphere of it in water has no strong, clear peak between 0.5 and 5 eV, but rises to 53 μm² per μm³ by 5 eV. The sphere's plasmon needs ε₁ near −3.5 and a small ε₂.", "From 1.98 eV to 3.20 eV, ε₁ is negative for one polarisation and positive for another, and that is the widest of several such stretches. But to count as hyperbolic it has to be larger in size than ε₂ in both, and no such range is 0.05 eV wide. Within that stretch it comes nearest at 2.43 eV, where ε is −2.0 + 12i across c and 1.8 + 10i along c."]}, "run_times": {"this_property": ["r²SCAN+rVV10 single point with independent-particle optics (10 atoms, 256 k-points, 128-point k-mesh for the optics, 176 bands, k·p interpolation between the k-points): 2.2 min on 4 vCPUs (AMD EPYC)."]}}